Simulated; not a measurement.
{"film": "amorphous In–Ga oxide (In:Ga = 1:5)", "defect": "one H in an oxygen vacancy", "method": "Plane-wave PAW DFT in VASP 6.6.1, with the potentials In_d, Ga_d_GW, Zn, O and H, at 450 eV, in a periodic amorphous cell of about 72 metal atoms, made self-consistent at the one k-point (¼, ¼, ¼). Each run begins with a rough one in PBEsol, which in a charged cell gives a BRMIX warning, as it starts from neutral atoms. Every run is a single point at a structure that r²SCAN relaxed in our DFT code, in a cell that a learned potential had quenched. A defect's structure is a minimum from a search about one site. It needn't be the lowest there, nor its charge the stable one. The cell has one defect for about 100 O, and a uniform background cancels any charge. Its O are matched to the perfect film's by the least movement, which also names any vacant site, and a distance from the defect is from the nearest of that site and its H. r²SCAN and LAK are meta-GGAs, and HSE06 is a screened hybrid. A shift is a core electron's binding energy, as XPS sees it, less its element's mean in the perfect cell. An initial-state shift has no hole, and is that of the depth of r²SCAN's 1s level, for the metals too. A shift with the hole comes from the cost in total energy of taking an electron from one atom's O 1s, In 3d, Ga 2p or Zn 2p shell and out of the cell, while the valence electrons relax, without spin, and the atoms and the other core electrons are held. That cost less the 1s level's depth is set against its mean over eight O, or two atoms of that metal, drawn at random from the perfect cell, and the difference is added to the initial-state shift. A defect's cell is aligned with the perfect one on the levels of the half of the atoms that lie furthest from the defect. The atoms described are any hydroxyl's O, the nearest metal to any H on metal and, where electrons are trapped, the nearby metal or pair of metals whose spheres gain most s electrons in r²SCAN. Beside an H, those must also match the metals that hold the electrons in our DFT code. If that leaves no O or no metal, the most changed one is added, which is that within 4 Å whose 1s level the defect moves most, up or down. In, Ga and Zn count as bonded to O within 2.65, 2.35 and 2.5 Å, and to H within 2.45, 2.2 and 2.25, and H to O within 1.3.", "film's_making": "The film is modelled by 8 cubic, periodic and stoichiometric cells of 180 atoms, with no surface and no hydrogen of their own. A learned potential cooled each from a melt, at 10 K/ps from 1,900 to 700 K, at no pressure. r²SCAN relaxed the cells to zero pressure, though a cube keeps a shear stress of about 1 GPa, and aged them: it put a vacancy (neutral, and +2) or a proton at each O, or a hydride beside each metal atom, relaxed, undid that and relaxed again, and kept any form that was over 0.04 eV lower with no O–O or metal–metal bond. A wider search can still find lower ones. A sputtered or ALD film isn't made so, and its structure may differ.", "known_errors": "An initial-state shift can have the wrong sign beside a defect: in our first 450 or so defects, r²SCAN's hole added 0.4 to 1.0 eV at a hydroxyl, and took 0.3 to 1.0 eV from a metal with trapped electrons, 0.2 ± 0.1 from a hydride's metal and 0.1 ± 0.2 from an O beside a vacancy. Beside a charged defect that was alone, with no free carriers, the shifts would be roughly 0.2 eV higher for each positive charge and lower for each negative one, which can be 100% of them, and that isn't added. The few drawn atoms leave the zero of the shifts with a hole unsure by about 0.04 eV, or 8% of a shift of 0.5 eV. In five defects' cells, a cutoff of 600 eV or four k-points moved r²SCAN's shifts by at most 0.01 eV, or 2% of their mean size. Between gases, such shifts were within about 5% of those of PySCF with all electrons, though each metal had only two or three gases. No larger cell was tried, and no second code has repeated a film.", "lab_check": "Against hydroxyls' measured O 1s shifts in eight crystalline hydroxides and oxyhydroxides, r²SCAN's were 14% (0.16 eV) off on average, mostly too small, which passes our bar of 25%. LAK's and HSE06's were 12% off. In amorphous InGaZnO₄, ZnGa₂O₄ and ZnAl₂O₄, seven separations of O 1s from a metal's line, less the same in that metal's own oxide, were 92% (0.23 eV) off in r²SCAN, which misses that bar, though the sources themselves scatter by 0.1 to 0.3 eV. The shifts of metal–metal bonds in GaSe and InSe had the right sign and were 33% too small, but are too few for a test. No shift at a vacancy or a hydride was checked.", "series": "XPS shifts: single H atoms in oxygen vacancies in amorphous In–Ga oxide (In:Ga = 1:5)", "cell": {"name": "cell 8, site 131", "atoms_with_no_defect": "In12 Ga60 O108", "side_Å": 12.98, "film's_density_g/cm³": 5.5}, "charge": "+1", "hydrogen_is": "H on metal", "metals_about_the_vacant_site_in_the_perfect_film": "Ga3", "atoms_within_4_Å_of_the_defect_or_described_below,_by_their_numbers_in_this_cell,_xyz_in_Å": "the vacant site: 0.26 -0.07 0.40; H 179: 0.00 0.00 0.00; Ga 48: 1.06 1.17 0.76; Ga 55: 0.21 -0.86 -1.32; O 170: 1.24 0.39 2.39; O 98: -1.99 -0.56 1.16; O 145: 2.05 1.41 -0.68; O 100: -1.50 -1.43 -1.68; O 96: -0.03 2.69 0.70; O 117: 1.03 -2.47 -0.84; O 85: -1.62 1.86 -1.64; O 142: 1.16 -0.39 -2.80; O 73: 2.25 -2.13 1.65; Ga 68: -2.87 -1.25 -0.41; Ga 40: -0.76 3.32 -0.93; Ga 70: 2.96 -0.62 2.76; Ga 37: -2.67 0.60 2.43; Ga 12: 2.80 -2.63 -0.14; In 10: -1.99 -2.42 2.25; O 87: -0.39 -3.70 1.31; Ga 42: 1.05 -3.25 2.44; Ga 50: -0.17 -3.83 -0.51; O 165: 3.62 -1.29 -1.17", "about_this_form": ["The film doesn't go back once this defect is undone, so its changes include a lasting rearrangement."], "atoms": [{"line": "O 1s of atom 87", "is": "the most changed O within 4 Å", "neighbours_(and_how_many_O_each_metal_has)": "Ga at 1.84 Å (4 O), Ga at 1.88 Å (4 O), In at 2.26 Å (6 O)", "from_the_defect_Å": 3.8, "in_the_perfect_film": "Ga at 1.85 Å (4 O), Ga at 2.07 Å (6 O), In at 2.22 Å (6 O)", "moved_from_there_Å": 1.0, "initial-state_shift_in_r²SCAN_eV": 0.34, "of_which_the_change_from_the_perfect_film_eV": 0.74, "shift_with_the_hole_eV": {"r²SCAN": 0.26, "LAK": 0.29, "HSE06": 0.27}}, {"line": "Ga 2p of atom 55", "is": "the nearest metal to an H on metal", "neighbours": "O at 1.82, 1.84 and 1.87 Å; H at 1.58 Å; nearest metal Ga at 3.02 Å", "from_the_defect_Å": 1.58, "in_the_perfect_film": "O at 1.86, 1.87, 1.91 and 1.92 Å; nearest metal Ga at 2.93 Å", "moved_from_there_Å": 0.94, "initial-state_shift_in_r²SCAN_eV": 0.43, "of_which_the_change_from_the_perfect_film_eV": 0.07, "shift_with_the_hole_eV": {"r²SCAN": 0.29, "LAK": 0.26, "HSE06": 0.3}}], "other_atoms_within_4_Å": {"columns": "the atom (and its neighbours), its distance from the defect in Å, its initial-state shift in r²SCAN, and the change in that from the perfect film, in eV", "rows": ["Ga 48 (3 O and 1 H, was 4 O) 1.52 0.26 0.23", "O 170 (InGa2) 2.26 -0.17 -0.17", "O 98 (InGa2) 2.37 0.12 0.17", "O 145 (Ga2) 2.56 -0.83 -0.64", "O 100 (Ga3) 2.67 0.35 0.19", "O 96 (Ga3) 2.78 0.47 0.10", "O 117 (Ga3) 2.81 0.38 -0.12", "O 85 (In2Ga, was InGa2) 2.96 -0.22 -0.67", "O 142 (Ga3) 3.05 0.38 0.08", "O 73 (Ga3) 3.12 0.16 0.07", "Ga 68 (5 O) 3.16 0.13 -0.08", "Ga 40 (4 O) 3.53 -0.10 -0.19", "Ga 70 (5 O, was 4 O) 3.62 -0.11 -0.09", "Ga 37 (4 O) 3.63 0.14 -0.11", "Ga 12 (5 O) 3.65 0.22 -0.02", "In 10 (6 O, was 5 O) 3.74 0.04 -0.14", "Ga 42 (4 O) 3.86 0.54 0.45", "Ga 50 (4 O) 3.87 0.37 0.12", "O 165 (InGa2) 3.90 0.18 -0.03"]}, "initial-state_shifts_in_r²SCAN_of_the_cell's_107_O": {"mean_change_from_the_perfect_film_of_the_11_within_4_Å_eV": -0.02, "greatest_eV": {"here": 0.9, "at_the_same_sites_in_the_perfect_film": 0.89}, "number_over_+0.8_eV": {"here": 1, "at_the_same_sites_in_the_perfect_film": 1}}, "rough_addition_to_the_shifts_beside_the_defect_if_it_were_alone,_with_no_background_or_free_carriers,_as_a_point_charge_in_the_film's_calculated_static_permittivity_eV": 0.22, "mean_seconds_for_one_hole_on_16_vCPUs,_with_the_last_two_starting_from_r²SCAN's_orbitals": {"the start in PBEsol": 310, "r²SCAN": 504, "LAK": 563, "HSE06": 2918}, "run_times": ["r²SCAN ground state, with core levels and field gradients, in VASP, 2 runs (180 atoms): 617 to 735 s each on 16 vCPUs (Intel Xeon).", "single points with a core hole in r²SCAN, then LAK, then HSE06, in VASP, 2 runs (180 atoms): 3,745 to 4,848 s each on 16 vCPUs (AMD EPYC, Intel Xeon).", "LAK ground state, with core levels and field gradients, in VASP (180 atoms): 926 s on 16 vCPUs (AMD EPYC).", "HSE06 ground state, with core levels and field gradients, in VASP (180 atoms): 2,752 s on 16 vCPUs (AMD EPYC)."]}